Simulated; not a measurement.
{"subject": "A step of wet etching: the Si–Si bond of Si(GeH₃)₂(OH)–SiH₃, attacked in water by water, with 3 further water molecules", "context": "The cluster is a free molecule that stands for one site of SiGe, with no lattice to hold it. The etchant is met in rinses and every aqueous bath. Clusters and etchants are crossed systematically, so this needn't be a workable etch, and one step's rate isn't a film's etch rate.", "cluster_smiles": "O[Si:1]([GeH3])([GeH3])[SiH3:2]", "etchant_smiles": "[OH2:3]", "numbered_atoms": "1 is the centre, 2 leaves it, and 3 or an atom like it attacks. Protons on N, O, S and halogens are free to move, so the names are of the starting forms.", "total_charge": 0, "method": {"search": "A learned potential (OrbMol-v2), with a correction for the solvent that we fitted to DFT, searched at random for the complexes, intermediates and saddles, with protons passing directly or by way of the other molecules. It kept only paths on which the named etchant breaks the named bond, though a water may bind the centre too, and which leave the cluster's other bonds whole. So an attack by another of the molecules, on another bond or on a capping group may be faster. Most of that search ran on a quicker network that we taught to copy the potential, which then refined the lowest. All structures are closed shells, so no path by way of radicals, or of the solid's own electrons and holes, was searched.", "structures_and_vibrations": "B3LYP-D4 in PySCF, in a C-PCM continuum of water with SMD's radii (but at least 2 Å for metals), then converged the lowest candidates, followed each saddle downhill to both its ends by relaxations in short steps, and gave the vibrations, by differences of its forces. Its basis is def2-SVP on H to F, and def2-TZVP on heavier atoms without the main groups' f functions, with diffuse functions on N, chalcogens and halogens. Every structure, vibration and energy here is from DFT or beyond. ", "energies": "Final energies are single points by PySCF, in the def2-TZVPD basis with density fitting, in SMD's continuum of water at 25 °C, with SMD18's radii for Br and I and at least 2 Å for each metal. Elements past Kr have def2's scalar-relativistic core potentials, and there is no other relativity, no spin–orbit coupling and no counterpoise correction. The second continuum is C-PCM, with 1.2 times the van der Waals radii (1.32 Å for H, and at least 2.4 Å for metals) and no surface tensions. The values in a vacuum are on the same structures. There most ions with two or more negative charges don't bind their last electrons, which only the basis holds in. CCSD(T) is a composite estimate of its basis limit in a vacuum, with ωB97M-V's solvation energy added: Hartree–Fock in quadruple zeta, MP2's correlation extrapolated from triple and quadruple zeta (both by PySCF), and Psi4's DLPNO-CCSD(T) less its local MP2 in triple zeta, with its normal cut-offs, but for a tight one on pairs and looser ones on triples. The bases are jun-cc-pV(n+d)Z for H, B to F and Al to Cl, cc-pwCVnZ for the d block, and aug-cc-pwCVnZ less its highest diffuse shell for the heavier p block, with core potentials from Cu on. The d block's outer cores and the heavier p block's d shells are correlated, and other cores are frozen. On 14 small reactions of ours, the local approximation was 0.014 eV (0.6% of their mean size) from canonical CCSD(T) on average, and at most 0.04 eV (3%), and bound every complex a little too weakly.", "charges_and_bond_orders": "Charges, Wiberg's bond orders (both in intrinsic atomic orbitals) and frontier levels are ωB97M-V's in SMD. Atoms are numbered by their lines in that point's own structure, and angles are in degrees.", "free_energies": "A free energy adds to each method's energy the zero-point and thermal terms of a rigid rotor and harmonic oscillator, with Grimme's free-rotor entropy for soft modes, at 1 mol/L. Each state is the lowest arrangement that was found for it, with no symmetry number or entropy of conformers, so values are for one bond. Changes of conformer and of hydrogen bonds, the moves of protons away from an intermediate's centre or within the reactants' and products' complexes, and a metal's uptake of water are all taken to be fast.", "barriers_and_rates": "The barrier is the largest rise in free energy along the path, from the separate reactants, their complex, or any intermediate that is reached before that rise's top. B3LYP-D4, with estimated thermal terms, judges which minima off the path are so reached. But where such a minimum seemed deep enough to raise the barrier, and its way in lay within about 30 kJ/mol of that top, ωB97M-V at 25 °C settles it for all methods. Every method's barrier is along the path that is lowest by ωB97M-V, which needn't be its own lowest. Rates are Eyring's, with no tunnelling or recrossing. The continuum is that of pure water at 25 °C at every temperature, which is a rough stand-in for a hot or concentrated bath, and its own entropy is counted in the energy. Bringing molecules together costs a gas's entropy here, so a barrier from the separate reactants probably grows too fast with temperature, by roughly 15 kJ/mol in 100 K, and these rates give no reliable activation energy."}, "known_errors": "These calculations missed their check against measurements, in every method. On 31 measured rates of molecules in water, ωB97M-V's barriers are 13 kJ/mol (17%) off on average, which is over a hundredfold in rate. It orders 49 of 53 clearly different pairs of molecules' rates rightly, but its differences are about as far off as the measured ones are large. Against 19 etch rates of Si, Ge and their compounds, each taken as one site's barrier, it's 27 kJ/mol (30%) off, and orders only 16 of 21 clear pairs rightly, so it doesn't predict selectivities. Its 22 activation energies are 30 kJ/mol (51%) too low on average. No molecule tested an oxidation, fluoride's attack on Si, or any bond of Si or Ge but Si–O, and nothing tested HfO₂, ZrO₂, a low-k film or any III–V compound but AlN. For Si–Si and Si–H bonds, ωB97M-V's barriers are 4 kJ/mol (5%) off on average against five etch rates of silicon, in baths with no oxidant. In our own tests, three new searches in place of the one, with an earlier and less thorough way of following them up, moved 102 barriers by 4 kJ/mol (6%) on average, 13 of them by over 10, and by at most 26. Converging and vibrating the structures again in a triple-zeta basis on every atom moved 21 smaller cases' barriers by 1.2 kJ/mol (1.4%) on average, and by at most 4. The forces leave out the grid's response. Adding it, on a finer grid, moved 34 structures' free energies by 0.3 kJ/mol on average (0.4% of a typical barrier), and by at most 3.", "separate_reactants": {"about": "The zero of every level is the cluster alone at 1 mol/L, and the etchant together with its waters at 13.8 mol/L, which is pure water's 55.3 shared among such clusters, each in the continuum.", "cluster": {"centre": "Si2", "centre's_charge": 0.59, "centre's_neighbours": [{"atoms": "Si2–Si3", "group": "SiH₃, which leaves", "length_ang": 2.346, "bond_order": 0.97, "charge": 0.39}, {"atoms": "Si2–O1", "group": "OH", "length_ang": 1.681, "bond_order": 0.74, "charge": -0.9, "hydrogen_bonds_accepted": 0, "angle_from_the_leaving_atom": 105}, {"atoms": "Si2–Ge4", "group": "GeH₃", "length_ang": 2.4, "bond_order": 0.94, "charge": 0.19, "angle_from_the_leaving_atom": 110}, {"atoms": "Si2–Ge5", "group": "GeH₃", "length_ang": 2.4, "bond_order": 0.94, "charge": 0.19, "angle_from_the_leaving_atom": 110}], "highest_filled_eV": -9.068, "lowest_empty_eV": 0.81}, "etchant_with_its_waters": {"molecules": "4 H₂O", "highest_filled_eV": -11.552}}, "mechanism": "direct: no adduct of the new group was found to lie on the path", "lowest_path_found": [{"point": "the reactants' complex", "molecules": "Ge₂Si₂H₁₀O + 4 H₂O", "free_energy_at_25_C_kJ_per_mol": {"ωB97M-V": 14.1, "PBE0-D3(BJ)": 7.9, "r²SCAN-D4": 9.7, "LC-ωPBE-D3(BJ)": 12.1, "ωB97M-V in C-PCM": 18.2}, "energy_without_thermal_terms_by_ωB97M-V_kJ_per_mol": -34.9, "centre": "Si2", "centre's_charge": 0.58, "centre's_neighbours": [{"atoms": "Si2–Si5", "group": "SiH₃, which leaves", "length_ang": 2.346, "bond_order": 0.98, "charge": 0.39}, {"atoms": "Si2–O1", "group": "OH", "length_ang": 1.674, "bond_order": 0.75, "charge": -0.89, "hydrogen_bonds_accepted": 1, "angle_from_the_leaving_atom": 106}, {"atoms": "Si2–Ge3", "group": "GeH₃", "length_ang": 2.399, "bond_order": 0.95, "charge": 0.2, "angle_from_the_leaving_atom": 111}, {"atoms": "Si2–Ge4", "group": "GeH₃", "length_ang": 2.403, "bond_order": 0.94, "charge": 0.18, "angle_from_the_leaving_atom": 109}]}, {"point": "saddle 1", "what": "Between the two ends of its descents, Si2–O8 forms, Si2–Si5 breaks and H24 moves from O8 to O9.", "unstable_mode_per_cm": "68i", "that_mode_mostly_changes": ["Si2–Si5"], "free_energy_at_25_C_kJ_per_mol": {"ωB97M-V": 104.8, "PBE0-D3(BJ)": 104.7, "r²SCAN-D4": 102.7, "LC-ωPBE-D3(BJ)": 119.4, "ωB97M-V in C-PCM": 116.2}, "energy_without_thermal_terms_by_ωB97M-V_kJ_per_mol": 62.3, "centre": "Si2", "centre's_charge": 1.09, "centre's_neighbours": [{"atoms": "Si2–Si5", "group": "SiH₃, which leaves", "length_ang": 3.469, "bond_order": 0.15, "charge": -0.27}, {"atoms": "Si2–O1", "group": "OH", "length_ang": 1.675, "bond_order": 0.71, "charge": -0.88, "hydrogen_bonds_accepted": 1, "angle_from_the_leaving_atom": 72}, {"atoms": "Si2–Ge3", "group": "GeH₃", "length_ang": 2.395, "bond_order": 0.91, "charge": 0.15, "angle_from_the_leaving_atom": 76}, {"atoms": "Si2–Ge4", "group": "GeH₃", "length_ang": 2.396, "bond_order": 0.93, "charge": 0.18, "angle_from_the_leaving_atom": 79}, {"atoms": "Si2–O8", "group": "OH", "length_ang": 1.702, "bond_order": 0.66, "charge": -0.85, "hydrogen_bonds_accepted": 1, "angle_from_the_leaving_atom": 170}], "other_imaginary_modes_counted_as_real_per_cm": ["30i"]}, {"point": "intermediate 1", "what": "an intermediate with the bond broken and a new group on the centre", "molecules": "Ge₂SiH₈O₂ + SiH₃⁻ + H₃O⁺ + 2 H₂O", "free_energy_at_25_C_kJ_per_mol": {"ωB97M-V": 94.3, "PBE0-D3(BJ)": 92.2, "r²SCAN-D4": 85.4, "LC-ωPBE-D3(BJ)": 108.2, "ωB97M-V in C-PCM": 102.2}, "energy_without_thermal_terms_by_ωB97M-V_kJ_per_mol": 52.8, "centre": "Si2", "centre's_charge": 1.09, "centre's_neighbours": [{"atoms": "Si2–Si5", "group": "SiH₃, which leaves", "length_ang": 4.184, "bond_order": 0, "charge": -0.19}, {"atoms": "Si2–O1", "group": "OH", "length_ang": 1.681, "bond_order": 0.72, "charge": -0.87, "hydrogen_bonds_accepted": 1, "angle_from_the_leaving_atom": 101}, {"atoms": "Si2–Ge3", "group": "GeH₃", "length_ang": 2.398, "bond_order": 0.93, "charge": 0.17, "angle_from_the_leaving_atom": 75}, {"atoms": "Si2–Ge4", "group": "GeH₃", "length_ang": 2.386, "bond_order": 0.94, "charge": 0.2, "angle_from_the_leaving_atom": 146}, {"atoms": "Si2–O7", "group": "OH", "length_ang": 1.66, "bond_order": 0.76, "charge": -0.88, "hydrogen_bonds_accepted": 1, "angle_from_the_leaving_atom": 42}]}, {"point": "saddle 2", "what": "Between the two ends of its descents, H21 moves from O6 to Si5.", "unstable_mode_per_cm": "824i", "that_mode_mostly_changes": ["O6–H21", "Si5–H21"], "free_energy_at_25_C_kJ_per_mol": {"ωB97M-V": 98.5, "PBE0-D3(BJ)": 93.2, "r²SCAN-D4": 81.6, "LC-ωPBE-D3(BJ)": 110.6, "ωB97M-V in C-PCM": 105.6}, "energy_without_thermal_terms_by_ωB97M-V_kJ_per_mol": 62.5, "centre": "Si2", "centre's_charge": 1.13, "centre's_neighbours": [{"atoms": "Si2–Si5", "group": "SiH₃, which leaves", "length_ang": 4.027, "bond_order": 0, "charge": -0.07}, {"atoms": "Si2–O1", "group": "OH", "length_ang": 1.694, "bond_order": 0.65, "charge": -0.86, "hydrogen_bonds_accepted": 1, "angle_from_the_leaving_atom": 99}, {"atoms": "Si2–Ge3", "group": "GeH₃", "length_ang": 2.405, "bond_order": 0.91, "charge": 0.14, "angle_from_the_leaving_atom": 73}, {"atoms": "Si2–Ge4", "group": "GeH₃", "length_ang": 2.396, "bond_order": 0.92, "charge": 0.17, "angle_from_the_leaving_atom": 148}, {"atoms": "Si2–O6", "group": "OH", "length_ang": 1.631, "bond_order": 0.85, "charge": -0.94, "hydrogen_bonds_accepted": 1, "angle_from_the_leaving_atom": 44}], "other_changing_bonds": [{"atoms": "Si5–H21", "length_ang": 1.916, "bond_order": 0.45}, {"atoms": "O6–H21", "length_ang": 1.163, "bond_order": 0.46}]}, {"point": "the products' complex", "molecules": "Ge₂SiH₈O₂ + SiH₄ + 3 H₂O", "free_energy_at_25_C_kJ_per_mol": {"ωB97M-V": -76.7, "PBE0-D3(BJ)": -54.9, "r²SCAN-D4": -67.1, "LC-ωPBE-D3(BJ)": -65.2, "ωB97M-V in C-PCM": -72.9}, "energy_without_thermal_terms_by_ωB97M-V_kJ_per_mol": -117.6, "centre": "Si2", "centre's_charge": 1.14, "centre's_neighbours": [{"atoms": "Si2–Si5", "group": "SiH₄, which leaves", "length_ang": 4.16, "bond_order": 0, "charge": 0.58}, {"atoms": "Si2–O1", "group": "OH", "length_ang": 1.651, "bond_order": 0.77, "charge": -0.92, "hydrogen_bonds_accepted": 0}, {"atoms": "Si2–Ge3", "group": "GeH₃", "length_ang": 2.389, "bond_order": 0.94, "charge": 0.18}, {"atoms": "Si2–Ge4", "group": "GeH₃", "length_ang": 2.412, "bond_order": 0.89, "charge": 0.12}, {"atoms": "Si2–O7", "group": "OH", "length_ang": 1.653, "bond_order": 0.78, "charge": -0.93, "hydrogen_bonds_accepted": 0}]}], "barrier": {"at_25_C_kJ_per_mol": {"ωB97M-V": 104.8, "PBE0-D3(BJ)": 104.7, "r²SCAN-D4": 102.7, "LC-ωPBE-D3(BJ)": 119.4, "ωB97M-V in C-PCM": 116.2}, "range_over_the_methods_kJ_per_mol": 16.7, "that_range_as_percent_of_ωB97M-V's_barrier": 16, "by_ωB97M-V_it_runs": "from the separate reactants to saddle 1", "its_parts_by_ωB97M-V_kJ_per_mol": {"energy_in_a_vacuum": 139.6, "the_continuum": -77.4, "zero_point_energy": 0.6, "thermal_enthalpy": -0.5, "minus_T_times_entropy": 42.5}, "the_same_rise_by_the_structures'_B3LYP-D4_kJ_per_mol": 115.6}, "rates": [{"celsius": 25, "barrier_by_ωB97M-V_kJ_per_mol": 104.8, "log10_of_the_rate_per_second_in_pure_water": {"ωB97M-V": -5.6, "PBE0-D3(BJ)": -5.6, "r²SCAN-D4": -5.2, "LC-ωPBE-D3(BJ)": -8.1, "ωB97M-V in C-PCM": -7.6}}, {"celsius": 80, "barrier_by_ωB97M-V_kJ_per_mol": 113.4, "log10_of_the_rate_per_second_in_pure_water": {"ωB97M-V": -3.9, "PBE0-D3(BJ)": -3.9, "r²SCAN-D4": -3.6, "LC-ωPBE-D3(BJ)": -6.1, "ωB97M-V in C-PCM": -5.6}}, {"celsius": 160, "barrier_by_ωB97M-V_kJ_per_mol": 126.3, "log10_of_the_rate_per_second_in_pure_water": {"ωB97M-V": -2.3, "PBE0-D3(BJ)": -2.3, "r²SCAN-D4": -2.0, "LC-ωPBE-D3(BJ)": -4.0, "ωB97M-V in C-PCM": -3.7}}], "another_path": {"mechanism": "associative: the centre takes a new group, and the bond breaks afterwards", "points": ["the reactants' complex", {"point": "saddle 3", "what": "Between the two ends of its descents, Si2–O9 forms and H20 moves from O9 to O8.", "unstable_mode_per_cm": "257i", "that_mode_mostly_changes": ["O9–H20", "O8–H20"], "free_energy_at_25_C_kJ_per_mol": {"ωB97M-V": 78.1, "PBE0-D3(BJ)": 72.9, "r²SCAN-D4": 66.8, "LC-ωPBE-D3(BJ)": 83.5, "ωB97M-V in C-PCM": 83.0}, "energy_without_thermal_terms_by_ωB97M-V_kJ_per_mol": 32.6, "note": "By ωB97M-V, with the thermal terms, it lies under a neighbouring minimum, and so is no barrier from that side.", "centre": "Si2", "centre's_charge": 0.83, "centre's_neighbours": [{"atoms": "Si2–Si5", "group": "SiH₃, which leaves", "length_ang": 2.348, "bond_order": 0.93, "charge": 0.33}, {"atoms": "Si2–O1", "group": "OH", "length_ang": 1.717, "bond_order": 0.66, "charge": -0.86, "hydrogen_bonds_accepted": 1, "angle_from_the_leaving_atom": 121}, {"atoms": "Si2–Ge3", "group": "GeH₃", "length_ang": 2.625, "bond_order": 0.66, "charge": -0.07, "angle_from_the_leaving_atom": 88}, {"atoms": "Si2–Ge4", "group": "GeH₃", "length_ang": 2.403, "bond_order": 0.91, "charge": 0.16, "angle_from_the_leaving_atom": 117}, {"atoms": "Si2–O9", "group": "OH", "length_ang": 1.855, "bond_order": 0.44, "charge": -0.82, "hydrogen_bonds_accepted": 1, "angle_from_the_leaving_atom": 95}], "other_changing_bonds": [{"atoms": "O8–H20", "length_ang": 1.125, "bond_order": 0.51}, {"atoms": "O9–H20", "length_ang": 1.315, "bond_order": 0.33}]}, {"point": "intermediate 2", "what": "an adduct", "molecules": "Ge₂Si₂H₁₁O₂⁻ + H₃O⁺ + 2 H₂O", "free_energy_at_25_C_kJ_per_mol": {"ωB97M-V": 82.7, "PBE0-D3(BJ)": 77.9, "r²SCAN-D4": 72.1, "LC-ωPBE-D3(BJ)": 90.0, "ωB97M-V in C-PCM": 88.6}, "energy_without_thermal_terms_by_ωB97M-V_kJ_per_mol": 32.2, "centre": "Si2", "centre's_charge": 0.86, "centre's_neighbours": [{"atoms": "Si2–Si5", "group": "SiH₃, which leaves", "length_ang": 2.346, "bond_order": 0.93, "charge": 0.33}, {"atoms": "Si2–O1", "group": "OH", "length_ang": 1.716, "bond_order": 0.66, "charge": -0.86, "hydrogen_bonds_accepted": 1, "angle_from_the_leaving_atom": 121}, {"atoms": "Si2–Ge3", "group": "GeH₃", "length_ang": 2.675, "bond_order": 0.61, "charge": -0.1, "angle_from_the_leaving_atom": 87}, {"atoms": "Si2–Ge4", "group": "GeH₃", "length_ang": 2.4, "bond_order": 0.91, "charge": 0.16, "angle_from_the_leaving_atom": 117}, {"atoms": "Si2–O9", "group": "OH", "length_ang": 1.818, "bond_order": 0.48, "charge": -0.85, "hydrogen_bonds_accepted": 1, "angle_from_the_leaving_atom": 97}]}, {"point": "saddle 4", "what": "Between the two ends of its descents, Si2–Si5 breaks, H20 moves from O6 to Si5 and H21 moves from O9 to O6.", "unstable_mode_per_cm": "71i", "that_mode_mostly_changes": ["Si2–Si5", "Si5–H20"], "free_energy_at_25_C_kJ_per_mol": {"ωB97M-V": 110.3, "PBE0-D3(BJ)": 110.5, "r²SCAN-D4": 109.9, "LC-ωPBE-D3(BJ)": 124.0, "ωB97M-V in C-PCM": 120.8}, "energy_without_thermal_terms_by_ωB97M-V_kJ_per_mol": 60.1, "centre": "Si2", "centre's_charge": 1.05, "centre's_neighbours": [{"atoms": "Si2–Si5", "group": "SiH₃, which leaves", "length_ang": 3.352, "bond_order": 0.18, "charge": -0.26}, {"atoms": "Si2–O1", "group": "OH", "length_ang": 1.697, "bond_order": 0.69, "charge": -0.87, "hydrogen_bonds_accepted": 1, "angle_from_the_leaving_atom": 175}, {"atoms": "Si2–Ge3", "group": "GeH₃", "length_ang": 2.39, "bond_order": 0.93, "charge": 0.18, "angle_from_the_leaving_atom": 78}, {"atoms": "Si2–Ge4", "group": "GeH₃", "length_ang": 2.389, "bond_order": 0.93, "charge": 0.18, "angle_from_the_leaving_atom": 77}, {"atoms": "Si2–O6", "group": "OH", "length_ang": 1.698, "bond_order": 0.66, "charge": -0.86, "hydrogen_bonds_accepted": 1, "angle_from_the_leaving_atom": 76}], "other_changing_bonds": [{"atoms": "Si5–H20", "length_ang": 2.599, "bond_order": 0.05}]}, "the products' complex"], "barrier_at_25_C_kJ_per_mol": {"ωB97M-V": 110.3, "PBE0-D3(BJ)": 110.5, "r²SCAN-D4": 109.9, "LC-ωPBE-D3(BJ)": 124.0, "ωB97M-V in C-PCM": 120.8}}, "net_reaction": {"about": "That bond's reaction with the neutral reagent, between separate molecules in the continuum with no explicit water, each at 1 mol/L but for water, which is pure. Against eight measured equilibria, ωB97M-V's net reactions are 28 kJ/mol (109%) too favourable for the four in which HF replaces a borate's OH, and 6 (47%) off on average for the rest.", "smiles": "O + O[Si]([SiH3])([GeH3])[GeH3] >> O[Si](O)([GeH3])[GeH3] + [SiH4]", "free_energy_at_25_C_kJ_per_mol": {"ωB97M-V": -102.3, "PBE0-D3(BJ)": -79.2, "r²SCAN-D4": -93.8, "LC-ωPBE-D3(BJ)": -87.5, "CCSD(T)": -95.0, "ωB97M-V in C-PCM": -106.6}, "energy_without_thermal_terms_by_ωB97M-V_kJ_per_mol": -85.3}, "other_saddles_or_held_points": {"about": "These are the structures' own B3LYP-D4 energies, with no thermal terms, above the reactants' complex. None is on the paths above.", "list": [{"between": ["intermediate 2", "intermediate 1"], "is_a_saddle": true, "energy_kJ_per_mol": 112.8, "changing_bonds_ang": ["Si–Si 3.31"]}]}, "starts_in_the_search": 8874, "series": ["Si(OH)–SiH₃, with SiH₃ or GeH₃ on the centre, in which what changes is the number of GeH₃ groups on the centre", "Si(GeH₃)₂(OH)–SiH₃ with each etchant"], "structures_ang": {"the separate cluster": ["O -1.210 1.393 1.135", "Si -0.273 0.333 0.229", "Si 0.037 1.386 -1.844", "Ge -1.386 -1.772 -0.071", "Ge 1.848 -0.059 1.283", "H -1.451 1.127 2.036", "H 0.862 0.504 -2.712", "H 0.740 2.688 -1.684", "H -1.265 1.635 -2.519", "H -1.662 -2.449 1.289", "H -2.736 -1.600 -0.801", "H -0.504 -2.723 -0.908", "H 2.630 1.258 1.482", "H 1.662 -0.716 2.669", "H 2.707 -1.005 0.417"], "the reactants' complex": ["O -0.445 1.283 0.315", "Si 1.094 0.642 0.470", "Ge 2.583 1.733 -1.061", "Ge 1.134 -1.714 0.000", "Si 1.739 1.002 2.697", "O -2.120 -1.280 -2.398", "O -1.350 1.313 -2.171", "O -2.720 -2.059 0.158", "O -2.520 0.186 1.715", "H -0.808 1.329 -0.620", "H 2.074 1.568 -2.511", "H 3.998 1.123 -0.980", "H 2.692 3.245 -0.767", "H 0.676 -2.016 -1.443", "H 2.576 -2.248 0.158", "H 0.230 -2.515 0.964", "H 0.782 0.351 3.632", "H 3.089 0.421 2.921", "H 1.788 2.455 3.014", "H -2.335 -1.568 -1.473", "H -1.327 -1.788 -2.630", "H -1.623 0.367 -2.311", "H -0.593 1.449 -2.762", "H -1.992 -2.637 0.435", "H -2.654 -1.273 0.758", "H -2.213 -0.001 2.615", "H -1.757 0.631 1.272"], "saddle 1": ["O 1.385 -0.811 -0.199", "Si -0.225 -0.940 0.246", "Ge -1.121 1.133 1.043", "Ge -0.752 -2.868 1.568", "Si 1.607 -0.304 3.122", "O 2.107 0.798 -2.290", "O -1.624 2.695 -2.496", "O -0.857 -1.202 -1.313", "O -0.283 0.583 -3.120", "H 1.873 -0.630 0.642", "H -1.495 1.079 2.537", "H -0.115 2.287 0.836", "H -2.410 1.517 0.264", "H -1.767 -3.774 0.824", "H -1.389 -2.462 2.910", "H 0.502 -3.718 1.857", "H 2.834 -0.957 3.755", "H 0.606 -0.681 4.205", "H 1.877 1.123 3.589", "H 2.768 0.358 -2.847", "H 1.976 0.202 -1.509", "H -1.059 3.481 -2.419", "H -0.798 1.435 -2.878", "H -0.583 -0.137 -2.469", "H -1.996 2.569 -1.606", "H -1.776 -1.507 -1.368", "H 0.714 0.732 -2.884"], "intermediate 1": ["O -1.097 -1.141 1.318", "Si 0.196 -0.087 1.521", "Ge -0.544 1.852 2.722", "Ge 1.860 -1.411 2.604", "Si -0.610 2.746 -1.450", "O -0.633 -3.072 -0.634", "O 0.814 0.349 0.043", "O -0.553 -0.215 -3.676", "O 0.855 -1.385 -1.867", "H -1.974 -0.767 1.136", "H 0.461 3.012 2.570", "H -1.923 2.329 2.221", "H -0.673 1.522 4.225", "H 2.207 -2.642 1.739", "H 3.150 -0.594 2.819", "H 1.369 -1.909 3.979", "H -1.938 3.296 -0.957", "H 0.060 4.061 -1.814", "H -1.073 2.370 -2.862", "H -0.860 -2.499 0.136", "H -0.154 -3.829 -0.262", "H 0.365 1.190 -0.433", "H -0.726 0.697 -3.362", "H -0.093 -0.105 -4.524", "H 0.310 -0.944 -2.615", "H 0.284 -2.137 -1.458", "H 0.921 -0.687 -1.120"], "saddle 2": ["O 0.660 -0.201 1.701", "Si -0.948 0.089 1.253", "Ge -2.005 -2.037 0.876", "Ge -2.014 1.342 2.995", "Si -0.631 -0.699 -2.683", "O -0.875 0.977 -0.113", "O 2.619 0.682 0.234", "O 1.198 2.612 -0.606", "O 2.986 -1.048 -1.629", "H 0.848 -0.703 2.511", "H -2.227 -2.775 2.217", "H -1.154 -2.963 -0.022", "H -3.386 -1.868 0.208", "H -3.503 1.580 2.662", "H -1.342 2.721 3.182", "H -1.949 0.598 4.347", "H 0.555 -1.656 -2.691", "H -0.404 -0.028 -4.022", "H -1.722 -1.681 -3.054", "H 1.239 2.771 -1.562", "H -0.807 0.365 -1.100", "H 2.776 0.009 -0.524", "H 1.925 0.277 0.850", "H 0.349 2.112 -0.454", "H 2.141 1.509 -0.172", "H 2.128 -1.265 -2.047", "H 3.543 -0.719 -2.353"], "the products' complex": ["O -1.237 -0.330 0.880", "Si 0.099 0.558 1.268", "Ge 0.761 -0.125 3.460", "Ge 1.818 0.231 -0.392", "Si -0.056 -3.534 0.535", "O -0.554 3.497 -0.933", "O -0.234 2.173 1.386", "O -1.924 -0.516 -1.705", "O -0.543 1.556 -2.921", "H -1.009 -3.455 1.667", "H 1.996 0.673 3.934", "H -0.369 0.109 4.489", "H 1.130 -1.622 3.501", "H 1.369 -0.708 -1.533", "H 2.237 1.573 -1.037", "H 3.090 -0.388 0.231", "H -0.726 -3.129 -0.724", "H 1.108 -2.656 0.790", "H 0.417 -4.936 0.398", "H -0.567 2.838 -1.666", "H -1.417 3.936 -0.976", "H -0.363 2.682 0.539", "H -1.499 -0.404 -0.079", "H -1.560 -1.355 -2.030", "H 0.372 1.300 -3.123", "H -1.426 0.183 -2.190", "H -0.914 1.848 -3.769"], "saddle 3": ["O -0.036 1.822 0.671", "Si -0.967 0.436 0.272", "Ge -2.030 1.756 -1.733", "Ge -0.191 -1.200 -1.308", "Si -3.131 0.125 1.128", "O 2.965 -2.884 0.105", "O 2.687 1.548 0.428", "O 2.309 -0.778 1.549", "O -0.106 -0.457 1.652", "H -0.293 2.626 0.195", "H -2.355 3.272 -1.476", "H -3.394 1.221 -2.286", "H -1.167 1.837 -3.041", "H -1.276 -1.456 -2.382", "H 1.057 -0.685 -2.067", "H 0.191 -2.589 -0.728", "H -3.219 -0.561 2.452", "H -3.847 1.425 1.264", "H -3.903 -0.697 0.154", "H 1.190 -0.675 1.593", "H 2.238 -3.031 -0.524", "H 1.716 1.738 0.464", "H 2.905 1.515 -0.516", "H 2.607 0.065 1.079", "H 2.563 -1.565 0.975", "H -0.260 -0.070 2.530", "H 3.748 -2.738 -0.450"], "intermediate 2": ["O -0.037 1.797 0.666", "Si -0.962 0.396 0.310", "Ge -2.025 1.726 -1.753", "Ge -0.223 -1.235 -1.289", "Si -3.151 0.163 1.123", "O 3.014 -2.816 0.035", "O 2.683 1.539 0.527", "O 2.338 -0.802 1.554", "O -0.124 -0.477 1.666", "H -0.299 2.587 0.169", "H -2.278 3.266 -1.537", "H -3.424 1.259 -2.290", "H -1.187 1.748 -3.083", "H -1.340 -1.514 -2.323", "H 0.992 -0.710 -2.095", "H 0.201 -2.617 -0.716", "H -3.285 -0.504 2.453", "H -3.832 1.486 1.232", "H -3.930 -0.648 0.145", "H 1.272 -0.726 1.603", "H 2.254 -3.009 -0.541", "H 1.709 1.724 0.527", "H 2.945 1.541 -0.407", "H 2.618 0.074 1.113", "H 2.598 -1.568 0.943", "H -0.265 -0.080 2.542", "H 3.738 -2.597 -0.573"], "saddle 4": ["O 2.049 0.478 1.074", "Si 0.454 -0.099 1.103", "Ge -0.757 1.798 0.298", "Ge 0.002 -0.858 3.323", "Si -2.668 -1.303 0.891", "O 0.579 -1.355 -0.033", "O 3.020 1.173 -1.396", "O -0.447 0.468 -3.575", "O 1.523 -0.654 -2.361", "H 2.731 -0.068 1.496", "H -1.595 1.469 -0.956", "H 0.202 2.956 -0.079", "H -1.723 2.328 1.376", "H -0.078 -2.398 3.381", "H 1.114 -0.416 4.312", "H -1.331 -0.283 3.841", "H -3.533 -0.156 1.392", "H -3.482 -1.634 -0.357", "H -3.231 -2.393 1.797", "H -0.310 -1.768 -0.098", "H 1.145 -1.009 -1.486", "H 2.738 1.042 -0.456", "H 2.732 2.070 -1.630", "H -0.999 0.891 -2.895", "H -1.035 -0.165 -4.018", "H 2.157 0.113 -2.077", "H 0.738 -0.229 -2.865"]}, "run_times": ["search by a learned potential (OrbMol-v2) plus a model of solvation (27 atoms): 746 s on 32 vCPUs (AMD EPYC).", "convergence of saddles, with the descents to their ends, by B3LYP-D4 in C-PCM water, in PySCF, 5 runs (27 atoms): 758 to 1,283 s each on 8 vCPUs (AMD EPYC, Intel Xeon).", "relaxation of the lowest candidates by B3LYP-D4 in C-PCM water, in PySCF, 5 runs (15 to 27 atoms): 229 to 555 s each on 8 vCPUs (AMD EPYC, Intel Xeon).", "vibrations by B3LYP-D4 in C-PCM water, in PySCF, 8 runs (27 atoms): 384 to 960 s each on 32 vCPUs (AMD EPYC, Intel Xeon).", "def2-TZVPD single points in PySCF, in four functionals in SMD water, and in ωB97M-V also in C-PCM and a vacuum, 14 runs (3 to 27 atoms): 18 to 1,845 s each on 4 vCPUs (AMD EPYC, Intel Xeon).", "search by a learned potential (OrbMol-v2) plus a model of solvation, 3 runs (12 to 15 atoms): 92 to 287 s each on 16 vCPUs (AMD EPYC, Intel Xeon).", "vibrations by B3LYP-D4 in C-PCM water, in PySCF, 2 runs (13 to 15 atoms): 135 to 179 s each on 16 vCPUs (AMD EPYC).", "relaxation of the lowest candidates by B3LYP-D4 in C-PCM water, in PySCF, 4 runs (3 to 13 atoms): 15 to 197 s each on 4 vCPUs (AMD EPYC).", "vibrations by B3LYP-D4 in C-PCM water, in PySCF, 3 runs (3 to 12 atoms): 7 to 235 s each on 4 vCPUs (AMD EPYC, Intel Xeon).", "search by a learned potential (OrbMol-v2) plus a model of solvation, 2 runs (3 to 5 atoms): 10 to 16 s each on 4 vCPUs (AMD EPYC)."]}